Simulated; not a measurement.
{"step": "MoO* → Mo* + O*", "face": "hexagonal MoSi₂(10-11)", "about": "Part of a network of reactions for the thermal atomic layer deposition of MoSi2 on itself. The slab was cut from the crystal at rev-vdW-DF2's lattice (a = 4.612, c = 6.600 Å), and is 6.8 Å thick, with its lowest 45% of atoms held and Si outermost. In rev-vdW-DF2 it had the lowest surface energy, by only 0.7%, of 24 endings of 6 low-index faces that aren't polar, each in its smallest cell, at chemical potentials midway between those of the film's equilibria with its two neighbouring solids. In rev-vdW-DF2's tests of this slab with Cl, CO and an adatom, a finer k-mesh than the energies' moved an energy of adsorption by up to 0.02 eV (1.5%), a wider cell (where the site was the same) by 0.02 eV (1.3%), and more held layers by 0.03 eV (2.0%), where the percentages are of those energies' mean size. The solid MoSi2 of a cycle's reactions is the usual form, against which this one's static energy is +0.028 eV an atom in rev-vdW-DF2. The film is taken to be this form of the crystal, though it may grow in another, or be amorphous.", "method": "Plane-wave PAW DFT in our DFT code. rev-vdW-DF2 made the structures and vibrations, from starts that learned potentials proposed, and r²SCAN+rVV10, optB88-vdW and RPBE are single points on those structures. optB88-vdW is close kin to rev-vdW-DF2, so their agreement shows little, and RPBE has no dispersion, so it binds large fragments too weakly. A star marks what is adsorbed. Each fragment is alone in its cell on a clean face, where a film that grows is crowded and rough. Energies are electronic, with no zero-point energy unless they say so. The slab is Mo18Si42, with its lowest 27 atoms held, in a cell of 1.07 nm² by 22.5 Å, with a dipole correction. Its k-mesh is 2×2 shifted for structures and 3×3 for energies, which are extrapolated from a Gaussian smearing of 0.2 eV. Each energy had a search for lower electronic states. rev-vdW-DF2's also tested for a magnet, and the other methods have spin only where it found one. Wavenumbers are with the slab held still, so by the reduced mass the stretch of a bond to one of its atoms is too low, by up to about half where that atom is much the lighter. Reactants and products are each at their lowest found, and apart, from runs that aren't among those timed here. Atoms count as bonded within 1.22 times the sum of their covalent radii plus 0.1 Å, and hollows of different stacking aren't told apart.", "search": "The learned potential PET-MAD began 18 scans and 40 guesses with the bonds half made, and refined the lowest, which it also tried at 24 other places. Another learned potential climbed from 32 copies of the lowest tops. A second search began from a low pose of MoO* that DFT had relaxed, and DFT also tried pulling that apart. DFT tried 4 of the lowest paths, and a lower one may exist. Moves between sites and conformers are taken to be faster than the step. One calculator jumped between all these structures, which is the likely cause of any warning on its trajectory's energy.", "known_errors": ["Against 15 barriers of small molecules on Ru, Rh, Ir and NiAl, derived from measurements (three are those of functionals that match molecular beams, one of them RPBE), the mean absolute error was 0.41 eV (46% of the mean size) in rev-vdW-DF2, 0.50 (55%) in r²SCAN+rVV10, 0.35 (39%) in optB88-vdW and 0.16 (18%) in RPBE. On average rev-vdW-DF2 put the 7 from the gas 0.56 eV (77%) too low, the 5 splittings on the surface 0.29 eV (31%) too low and the 3 recombinations 0.28 eV (22%) too high. In rev-vdW-DF2, 29 differences between them of over 0.2 eV (0.87 on average) were 58% off, and 86% had the right sign. So rev-vdW-DF2 missed our pass mark (0.2 eV and 25%, with differences under 50% off and 85% right in sign). RPBE met it. Trends between faces are barely tested. No measured case had a halogen, a precursor or a large ligand, or was on Mo or a silicide.", "In all 26 whole reactions that were checked against tabulated enthalpies (of metal halides, carbonyls and RuO₄), all four methods put the way from the gaseous precursor to the film too far uphill, by a mean 1.6 to 1.9 eV a molecule (47% to 57% of the mean size). Their spread doesn't show this error, and how it's shared among the steps is unknown.", "A random 162 steps were searched again on PET-MAD alone, about three times as hard and from another seed. In rev-vdW-DF2 its top was over 0.1 eV lower (about 14% of a typical barrier) in 24, and that much higher in 11. Only 10 of the lower ones were converged saddles that lead to the products, and those were at most 0.5 eV lower.", "As a test of the program alone, VASP made r²SCAN+rVV10 single points on the same structures for 1099 steps of smaller fragments without spin. Its barriers differed from our DFT code's by a mean 0.004 eV (0.6% of their mean size), and by at most 0.03."], "outcome": "The top is a saddle that was converged on DFT's forces, with a negative curvature along its mode. DFT relaxations from its two sides gave the structures before and after it. Those could stop at 0.05 eV/Å, so either may be a shelf and no true minimum.", "top_above_the_reactants_eV": {"rev-vdW-DF2": 0.93, "r²SCAN+rVV10": 0.95, "optB88-vdW": 0.92, "RPBE": 0.84, "range": "0.11 eV, 12% of their mean size (0.03 eV without RPBE)"}, "reaction_energy_eV": {"rev-vdW-DF2": 0.44, "r²SCAN+rVV10": 0.46, "optB88-vdW": 0.48, "RPBE": 0.25, "range": "0.23 eV, 56% of their mean size (0.04 eV without RPBE)", "signs": "agree"}, "rates": {"about": "By transition-state theory, at kT/h over the highest in free energy of the top and the two sides, with no tunnelling, diffusion or count of equivalent paths. Where two fragments meet, a constant is per site, and is to be multiplied by both coverages. The adsorbate's atoms vibrate harmonically on a rigid slab, with imaginary modes and those under 50 cm⁻¹ raised to that, which understates the entropy of what is loosely bound.", "°C": [200, 300, 400], "forward": {"rev-vdW-DF2_zero_point_change_to_the_top_eV": -0.01, "rev-vdW-DF2_prefactor_over_the_top_at_300_°C_per_s": "4.3e+12", "log10_rate_constant_per_s": {"rev-vdW-DF2": [2.9, 4.6, 5.8], "r²SCAN+rVV10": [2.6, 4.3, 5.6], "optB88-vdW": [2.9, 4.6, 5.8], "RPBE": [3.8, 5.3, 6.4], "range": [1.2, 1.0, 0.8], "range_without_RPBE": [0.3, 0.3, 0.2]}}, "backward": {"rev-vdW-DF2_zero_point_change_to_the_top_eV": -0.01, "rev-vdW-DF2_prefactor_over_the_top_at_300_°C_per_s": "2.7e+12", "log10_rate_constant_per_s": {"rev-vdW-DF2": [7.4, 8.3, 8.9], "r²SCAN+rVV10": [7.3, 8.2, 8.8], "optB88-vdW": [7.8, 8.6, 9.2], "RPBE": [6.2, 7.3, 8.1], "range": [1.6, 1.3, 1.1], "range_without_RPBE": [0.5, 0.4, 0.4]}}}, "in_rev-vdW-DF2": {"apart": {"MoO*": "Mo to 2 Mo and 3 Si; O to 1 Mo and 1 Si", "Mo*": "Mo to 2 Mo and 4 Si", "O*": "O to 2 Si"}, "along_the_path": {"before": {"eV_against_the_top_on_the_structures_mesh": -0.19, "parting_Mo1–O2_Å": 2.26, "bonded": "Mo to 1 Mo and 4 Si; O to 2 Si"}, "top": {"eV_against_the_top_on_the_structures_mesh": 0.0, "parting_Mo1–O2_Å": 2.91, "bonded": "Mo to 2 Mo and 3 Si; O to 2 Si"}, "after": {"eV_against_the_top_on_the_structures_mesh": -0.13, "parting_Mo1–O2_Å": 3.41, "bonded": "Mo to 2 Mo and 4 Si; O to 2 Si"}}, "at_the_top": {"bonds_to_the_slab_Å": {"Mo1–Mo(s)": [2.3, 3.04], "Mo1–Si(s)": [2.5, 2.56, 2.68], "O2–Si(s)": [1.72, 1.75]}, "bader_charge_e": -1.29, "bader_charges_e": {"Mo1": 0.32, "O2": -1.61}, "work_function_eV": {"clean": 5.07, "with_it": 4.78}, "d_band_centre_of_the_bonded_atoms_when_clean_eV": -0.19, "largest_move_of_a_slab_atom_Å": 0.35, "wavenumbers_cm-1": "27 136 235 253 487 529", "structure_Å": "Mo1 0.00 0.00 0.48; O2 0.38 -2.89 0.48; Mo(s) 0.30 -0.48 -1.74; Mo(s) -1.11 2.30 -1.18; Si(s) 1.33 1.94 -0.37; Si(s) -1.92 -1.64 -0.42; Si(s) 2.46 -0.64 0.17; Si(s) 1.28 -2.89 -0.98; Si(s) -0.69 -4.21 0.13"}}, "doubts": ["Some of these results are doubtful; see the notes after them."], "notes_on_the_results": {"doubts": ["On a rigid slab the saddle has no imaginary mode, so its lowest one is left out of the rates."]}, "run_times": ["a search for a fragment's poses with the learned potential PET-MAD (62 atoms): 116 s on 16 vCPUs (AMD EPYC).", "a search for a step's saddles with the learned potential PET-MAD, 2 runs (62 atoms): 400 to 825 s each on 16 vCPUs (AMD EPYC).", "rev-vdW-DF2 search for a saddle and its ends in our DFT code, with the learned potential PET-MAD choosing the steps, 4 runs (62 atoms): 431 to 670 s each on 16 vCPUs (AMD EPYC, Intel Xeon).", "rev-vdW-DF2 relaxation of a slab in our DFT code (60 atoms): 35 s on 16 vCPUs (Intel Xeon).", "rev-vdW-DF2 single point on a slab in our DFT code, with a search for lower electronic states, 3 runs (60 to 62 atoms): 17 to 202 s each on 16 vCPUs (AMD EPYC).", "r²SCAN+rVV10 single point on a slab in our DFT code, with a search for lower electronic states, 2 runs (60 to 62 atoms): 53 to 61 s each on 16 vCPUs (AMD EPYC).", "optB88-vdW single point on a slab in our DFT code, with a search for lower electronic states, 2 runs (60 to 62 atoms): 53 to 101 s each on 16 vCPUs (Intel Xeon).", "RPBE single point on a slab in our DFT code, with a search for lower electronic states, 2 runs (60 to 62 atoms): 34 to 66 s each on 16 vCPUs (Intel Xeon).", "searches for saddles and their ends with a learned potential, and not DFT (62 atoms): 20 s on one shared H100.", "rev-vdW-DF2 force constants of an adsorbate by finite differences in our DFT code (62 atoms): 236 s on 16 vCPUs (AMD EPYC)."]}